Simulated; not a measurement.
{"formula": "TbMn2", "space_group": "Cmcm", "property": "Bader charges", "method": {"name": "r²SCAN, with Bader's analysis of the density", "program": "our DFT code", "known_error": "In our tests on ten compounds of lanthanides with 4f in the core, our DFT code's charge on the lanthanide was 0.03 to 0.08 e higher than VASP's, and no other element's differed by more."}, "notes": ["A Bader charge is not an oxidation state: in a salt it's usually smaller, and in an alloy it also counts how the atoms share the space.", "Our own script averages the atoms' charges, and gives any maximum of the density on a bond between two like atoms of a non-metal or metalloid to those atoms.", "Electrons between the atoms, as in an electride, count as an atom's unless the density has a maximum there.", "The remaining notes are on the crystal's structure and ground state.", "Tb is calculated as trivalent, with its 4f electrons held in the core, so their moment and levels are left out. Its PAW file is pslibrary's, regenerated with an added f projector that was set by agreement with VASP.", "A non-collinear magnetic order, of which none was calculated, may be lower.", "r²SCAN can give a metal moments that are too large, or that the real one lacks, and can choose the wrong order.", "r²SCAN's large moments on Mn made several metals' volumes over 5% too large in our tests."], "structure": {"cell": {"a": 5.555, "b": 9.447, "c": 8.986}, "sites": [["Tb", "8f", 0, 0.33, 0.0632], ["Mn", "4a", 0, 0, 0], ["Mn", "4c", 0, 0.8185, 0.25], ["Mn", "8g", 0.2475, 0.0712, 0.25]], "relaxed_in": "r²SCAN", "starting_structure": "a calculated one from the Materials Project"}, "values": {"mean_charges_e": {"Tb": 1.18, "Mn": -0.59}, "mean_basin_volumes_Å3": {"Tb": 19.0, "Mn": 20.0}}, "ground_state": {"method": "r²SCAN", "program": "our DFT code", "energy_above_hull_meV_per_atom": 10, "magnetic_order_without_4f_moments": "ferrimagnetic"}, "notes_on_the_results": {"notes": ["The remaining notes are on the crystal's structure and ground state.", "The crystal's relaxation began in space group P6_3/mmc with 12 atoms in the primitive cell, and didn't keep that symmetry.", "The crystal lies 10 meV per atom above another structure of this formula, a measured one (COD 1539314) in space group Fd-3m.", "Its opposed Mn moments are equal, as in an antiferromagnet, and it counts as ferrimagnetic only because no symmetry relates their sites."]}, "run_times": {"this_property": ["Our DFT code, r²SCAN single point with Bader charges (12 atoms, 384 k-points, spin-polarised): 46 s on 16 vCPUs (AMD EPYC)."]}}